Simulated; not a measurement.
{"material": "amorphous Lu₀.₇Mg₀.₃O₁.₃₅ on 4H-SiC", "family": "amorphous insulators on GaN and silicon carbide", "design": {"channel": "4H-SiC", "host": "Lu", "guest": "Mg", "share": 0.3, "nitrogen": 0}, "what": "one periodic stack of amorphous Lu₀.₇Mg₀.₃O₁.₃₅ and 4H-SiC(0001), with two interfaces", "formula": "Lu30Mg13C120H24O70Si120", "method": "Quenched from the melt with the learned potential PET-MAD, and partly relaxed in r²SCAN with the channel's inner planes held. The barriers use this stack's line-up, HSE06 edges for the channel, and dielectric-dependent PBE0 edges for the vibrating glass. The channel is two mirrored halves, whose backs are capped with hydrogen and face each other across a gap.", "check_against_measurements": {"summary": "Barriers for holes were compared with 18 photoemission values from three groups, mostly of simple oxides on GaN. A change of insulator within one group's values was 0.63 eV off, against 1.03 eV for predicting no change, but among the metal oxides alone it was hardly better than predicting no change. Barriers for electrons failed the same check (1.6 eV off, no better than no change), and oxynitrides, the interface's own dipole and the other properties are unchecked.", "properties": {"barrier for holes": {"bar": "missed, with an error in a change of 0.63 eV, where 0.5 was allowed and predicting no change gives 1.03", "least_change_taken_as_resolved": "0.65 eV"}}, "failed": {"barrier for electrons": "an error in a change of 1.63 eV, against a bar of 0.50 and 1.60 for predicting no change"}}, "known_limit": "Against 12 measured cases on GaN and SiC, ten of this method's conduction edges were within about 0.8 eV, as often high as low. MgO's was about 3 eV too low, and that of an oxide of Al and Ti 1.5 eV too high. So a change in the barrier for electrons between insulators was no better than predicting none.", "caveats": ["By our own rule, a cell is partly crystallised if its cations' strongest Bragg peak is over half a perfect crystal's. Glassy ones have 0.15 to 0.4 of it, and some lie between.", "The hybrid's gaps of these glasses can miss those of real films by about 2 eV either way. Silica's is 9.9 eV against a measured 8.9 (Afanas'ev and Stesmans, 2000), and MgO's barriers on GaN are 2.3 eV for holes and 0.1 for electrons, against a measured 1.2 and 2.8 (Supardan and colleagues, 2019)."], "quench_ps": 13.8, "partly_crystallised": false, "strongest_bragg_peak_of_the_cations": 0.414, "barriers_ev": {"electrons": -0.206, "holes": 2.727}, "r2scan_gap_at_one_k_point_ev": 2.16, "largest_force_left_ev_angstrom": 0.268, "structure_from_learned_potential": {"lattice_angstrom": [[9.228, 5.328, 0.0], [-9.228, 5.328, 0.0], [0.0, 0.0, 46.217]], "sites_fractional": [["Si", 0.9978, 0.4998, 0.5941], ["Si", 0.163, 0.8325, 0.5942], ["Si", 0.9966, 0.0002, 0.5914], ["Si", 0.1648, 0.3296, 0.5938], ["Si", 0.3313, 0.6651, 0.594], ["Si", 0.3347, 0.1692, 0.5935], ["Si", 0.5013, 0.5044, 0.5923], ["Si", 0.6641, 0.8344, 0.5927], ["Si", 0.4933, 0.9956, 0.5927], ["Si", 0.6689, 0.3301, 0.5928], ["Si", 0.8301, 0.6689, 0.5925], ["Si", 0.8316, 0.1658, 0.5941], ["C", 0.1649, 0.6662, 0.5803], ["C", 0.3293, 1.0, 0.5799], ["C", 0.1669, 0.1662, 0.5793], ["C", 0.3305, 0.4983, 0.58], ["C", 0.4966, 0.8311, 0.5793], ["C", 0.5018, 0.3349, 0.5799], ["C", 0.6658, 0.6694, 0.5785], ["C", 0.8304, 0.0008, 0.5791], ["C", 0.6644, 0.1621, 0.5795], ["C", 0.8328, 0.5011, 0.5798], ["C", 0.9987, 0.8335, 0.5792], ["C", 0.9985, 0.3329, 0.5804], ["Si", 0.1663, 0.6665, 0.539], ["Si", 0.3322, 0.9999, 0.5388], ["Si", 0.167, 0.1668, 0.5385], ["Si", 0.3325, 0.4997, 0.5388], ["Si", 0.4993, 0.8327, 0.5385], ["Si", 0.5003, 0.3335, 0.5387], ["Si", 0.6666, 0.6672, 0.5381], ["Si", 0.8324, 0.0003, 0.5384], ["Si", 0.6664, 0.1656, 0.5386], ["Si", 0.8334, 0.5003, 0.5387], ["Si", 0.0001, 0.8332, 0.5384], ["Si", 0.9997, 0.3333, 0.539], ["C", 0.1667, 0.5, 0.525], ["C", 0.3333, 0.8333, 0.525], ["C", 0.1667, 1.0, 0.525], ["C", 0.3333, 0.3333, 0.525], ["C", 0.5, 0.6667, 0.525], ["C", 0.5, 0.1667, 0.525], ["C", 0.6667, 0.5, 0.525], ["C", 0.8333, 0.8333, 0.525], ["C", 0.6667, 1.0, 0.525], ["C", 0.8333, 0.3333, 0.525], ["C", 0.0, 0.6667, 0.525], ["C", 0.0, 0.1667, 0.525], ["Si", 0.1667, 0.5, 0.484], ["Si", 0.3333, 0.8333, 0.484], ["Si", 0.1667, 1.0, 0.484], ["Si", 0.3333, 0.3333, 0.484], ["Si", 0.5, 0.6667, 0.484], ["Si", 0.5, 0.1667, 0.484], ["Si", 0.6667, 0.5, 0.484], ["Si", 0.8333, 0.8333, 0.484], ["Si", 0.6667, 1.0, 0.484], ["Si", 0.8333, 0.3333, 0.484], ["Si", 0.0, 0.6667, 0.484], ["Si", 0.0, 0.1667, 0.484], ["C", 0.1667, 0.6667, 0.4703], ["C", 0.3333, 0.0, 0.4703], ["C", 0.1667, 0.1667, 0.4703], ["C", 0.3333, 0.5, 0.4703], ["C", 0.5, 0.8333, 0.4703], ["C", 0.5, 0.3333, 0.4703], ["C", 0.6667, 0.6667, 0.4703], ["C", 0.8333, 0.0, 0.4703], ["C", 0.6667, 0.1667, 0.4703], ["C", 0.8333, 0.5, 0.4703], ["C", 0.0, 0.8333, 0.4703], ["C", 0.0, 0.3333, 0.4703], ["Si", 0.1667, 0.6667, 0.4295], ["Si", 0.3333, 0.0, 0.4295], ["Si", 0.1667, 0.1667, 0.4295], ["Si", 0.3333, 0.5, 0.4295], ["Si", 0.5, 0.8333, 0.4295], ["Si", 0.5, 0.3333, 0.4295], ["Si", 0.6667, 0.6667, 0.4295], ["Si", 0.8333, 0.0, 0.4295], ["Si", 0.6667, 0.1667, 0.4295], ["Si", 0.8333, 0.5, 0.4295], ["Si", 0.0, 0.8333, 0.4295], ["Si", 0.0, 0.3333, 0.4295], ["C", 1.0, 0.5, 0.416], ["C", 0.1667, 0.8333, 0.416], ["C", 0.0, 0.0, 0.416], ["C", 0.1667, 0.3333, 0.416], ["C", 0.3333, 0.6667, 0.416], ["C", 0.3333, 0.1667, 0.416], ["C", 0.5, 0.5, 0.416], ["C", 0.6667, 0.8333, 0.416], ["C", 0.5, 1.0, 0.416], ["C", 0.6667, 0.3333, 0.416], ["C", 0.8333, 0.6667, 0.416], ["C", 0.8333, 0.1667, 0.416], ["Si", 1.0, 0.5, 0.375], ["Si", 0.1667, 0.8333, 0.375], ["Si", 0.0, 0.0, 0.375], ["Si", 0.1667, 0.3333, 0.375], ["Si", 0.3333, 0.6667, 0.375], ["Si", 0.3333, 0.1667, 0.375], ["Si", 0.5, 0.5, 0.375], ["Si", 0.6667, 0.8333, 0.375], ["Si", 0.5, 1.0, 0.375], ["Si", 0.6667, 0.3333, 0.375], ["Si", 0.8333, 0.6667, 0.375], ["Si", 0.8333, 0.1667, 0.375], ["C", 0.1667, 0.6667, 0.3614], ["C", 0.3333, 0.0, 0.3614], ["C", 0.1667, 0.1667, 0.3614], ["C", 0.3333, 0.5, 0.3614], ["C", 0.5, 0.8333, 0.3614], ["C", 0.5, 0.3333, 0.3614], ["C", 0.6667, 0.6667, 0.3614], ["C", 0.8333, 0.0, 0.3614], ["C", 0.6667, 0.1667, 0.3614], ["C", 0.8333, 0.5, 0.3614], ["C", 0.0, 0.8333, 0.3614], ["C", 0.0, 0.3333, 0.3614], ["H", 0.1667, 0.6667, 0.3382], ["H", 0.3333, 0.0, 0.3382], ["H", 0.1667, 0.1667, 0.3382], ["H", 0.3333, 0.5, 0.3382], ["H", 0.5, 0.8333, 0.3382], ["H", 0.5, 0.3333, 0.3382], ["H", 0.6667, 0.6667, 0.3382], ["H", 0.8333, 0.0, 0.3382], ["H", 0.6667, 0.1667, 0.3382], ["H", 0.8333, 0.5, 0.3382], ["H", 0.0, 0.8333, 0.3382], ["H", 0.0, 0.3333, 0.3382], ["Si", 0.0038, 0.5099, 0.9991], ["Si", 0.1721, 0.8415, 0.9992], ["Si", 0.0001, 0.0028, 0.0003], ["Si", 0.166, 0.3361, 0.9982], ["Si", 0.3359, 0.6731, 0.9988], ["Si", 0.3337, 0.1739, 0.9989], ["Si", 0.5032, 0.5067, 0.0005], ["Si", 0.6702, 0.8411, 0.001], ["Si", 0.5042, 0.0038, 0.9997], ["Si", 0.6666, 0.3316, 0.0009], ["Si", 0.8407, 0.6752, 0.0007], ["Si", 0.836, 0.1723, 0.0011], ["C", 0.1701, 0.6728, 0.0131], ["C", 0.338, 0.0079, 0.0127], ["C", 0.1675, 0.1717, 0.0131], ["C", 0.3339, 0.5031, 0.0124], ["C", 0.5008, 0.8366, 0.0139], ["C", 0.502, 0.3385, 0.0134], ["C", 0.6704, 0.6719, 0.0135], ["C", 0.8356, 0.0054, 0.0145], ["C", 0.6683, 0.1687, 0.0145], ["C", 0.8339, 0.5027, 0.0131], ["C", 0.0048, 0.8388, 0.0142], ["C", 0.0036, 0.3411, 0.0129], ["Si", 0.1674, 0.6677, 0.054], ["Si", 0.334, 0.0014, 0.0539], ["Si", 0.1669, 0.1677, 0.0541], ["Si", 0.3329, 0.5002, 0.054], ["Si", 0.4996, 0.8338, 0.0545], ["Si", 0.5001, 0.334, 0.0544], ["Si", 0.6673, 0.6674, 0.0545], ["Si", 0.8337, 0.0009, 0.0548], ["Si", 0.6667, 0.1667, 0.0549], ["Si", 0.8336, 0.5003, 0.0543], ["Si", 0.0011, 0.8343, 0.0546], ["Si", 0.0012, 0.335, 0.0541], ["C", 0.1667, 0.5, 0.068], ["C", 0.3333, 0.8333, 0.068], ["C", 0.1667, 1.0, 0.068], ["C", 0.3333, 0.3333, 0.068], ["C", 0.5, 0.6667, 0.068], ["C", 0.5, 0.1667, 0.068], ["C", 0.6667, 0.5, 0.068], ["C", 0.8333, 0.8333, 0.068], ["C", 0.6667, 1.0, 0.068], ["C", 0.8333, 0.3333, 0.068], ["C", 0.0, 0.6667, 0.068], ["C", 0.0, 0.1667, 0.068], ["Si", 0.1667, 0.5, 0.109], ["Si", 0.3333, 0.8333, 0.109], ["Si", 0.1667, 1.0, 0.109], ["Si", 0.3333, 0.3333, 0.109], ["Si", 0.5, 0.6667, 0.109], ["Si", 0.5, 0.1667, 0.109], ["Si", 0.6667, 0.5, 0.109], ["Si", 0.8333, 0.8333, 0.109], ["Si", 0.6667, 1.0, 0.109], ["Si", 0.8333, 0.3333, 0.109], ["Si", 0.0, 0.6667, 0.109], ["Si", 0.0, 0.1667, 0.109], ["C", 0.1667, 0.6667, 0.1226], ["C", 0.3333, 0.0, 0.1226], ["C", 0.1667, 0.1667, 0.1226], ["C", 0.3333, 0.5, 0.1226], ["C", 0.5, 0.8333, 0.1226], ["C", 0.5, 0.3333, 0.1226], ["C", 0.6667, 0.6667, 0.1226], ["C", 0.8333, 0.0, 0.1226], ["C", 0.6667, 0.1667, 0.1226], ["C", 0.8333, 0.5, 0.1226], ["C", 0.0, 0.8333, 0.1226], ["C", 0.0, 0.3333, 0.1226], ["Si", 0.1667, 0.6667, 0.1634], ["Si", 0.3333, 0.0, 0.1634], ["Si", 0.1667, 0.1667, 0.1634], ["Si", 0.3333, 0.5, 0.1634], ["Si", 0.5, 0.8333, 0.1634], ["Si", 0.5, 0.3333, 0.1634], ["Si", 0.6667, 0.6667, 0.1634], ["Si", 0.8333, 0.0, 0.1634], ["Si", 0.6667, 0.1667, 0.1634], ["Si", 0.8333, 0.5, 0.1634], ["Si", 0.0, 0.8333, 0.1634], ["Si", 0.0, 0.3333, 0.1634], ["C", 1.0, 0.5, 0.1769], ["C", 0.1667, 0.8333, 0.1769], ["C", 0.0, 0.0, 0.1769], ["C", 0.1667, 0.3333, 0.1769], ["C", 0.3333, 0.6667, 0.1769], ["C", 0.3333, 0.1667, 0.1769], ["C", 0.5, 0.5, 0.1769], ["C", 0.6667, 0.8333, 0.1769], ["C", 0.5, 1.0, 0.1769], ["C", 0.6667, 0.3333, 0.1769], ["C", 0.8333, 0.6667, 0.1769], ["C", 0.8333, 0.1667, 0.1769], ["Si", 1.0, 0.5, 0.2179], ["Si", 0.1667, 0.8333, 0.2179], ["Si", 0.0, 0.0, 0.2179], ["Si", 0.1667, 0.3333, 0.2179], ["Si", 0.3333, 0.6667, 0.2179], ["Si", 0.3333, 0.1667, 0.2179], ["Si", 0.5, 0.5, 0.2179], ["Si", 0.6667, 0.8333, 0.2179], ["Si", 0.5, 1.0, 0.2179], ["Si", 0.6667, 0.3333, 0.2179], ["Si", 0.8333, 0.6667, 0.2179], ["Si", 0.8333, 0.1667, 0.2179], ["C", 0.1667, 0.6667, 0.2316], ["C", 0.3333, 0.0, 0.2316], ["C", 0.1667, 0.1667, 0.2316], ["C", 0.3333, 0.5, 0.2316], ["C", 0.5, 0.8333, 0.2316], ["C", 0.5, 0.3333, 0.2316], ["C", 0.6667, 0.6667, 0.2316], ["C", 0.8333, 0.0, 0.2316], ["C", 0.6667, 0.1667, 0.2316], ["C", 0.8333, 0.5, 0.2316], ["C", 0.0, 0.8333, 0.2316], ["C", 0.0, 0.3333, 0.2316], ["H", 0.1667, 0.6667, 0.2547], ["H", 0.3333, 0.0, 0.2547], ["H", 0.1667, 0.1667, 0.2547], ["H", 0.3333, 0.5, 0.2547], ["H", 0.5, 0.8333, 0.2547], ["H", 0.5, 0.3333, 0.2547], ["H", 0.6667, 0.6667, 0.2547], ["H", 0.8333, 0.0, 0.2547], ["H", 0.6667, 0.1667, 0.2547], ["H", 0.8333, 0.5, 0.2547], ["H", 0.0, 0.8333, 0.2547], ["H", 0.0, 0.3333, 0.2547], ["O", 0.3467, 0.677, 0.9634], ["O", 0.2258, 0.666, 0.8019], ["Lu", 0.4795, 0.1499, 0.9362], ["Lu", 0.536, 0.3594, 0.6528], ["O", 0.026, 0.9084, 0.9061], ["O", 0.5726, 0.3319, 0.7967], ["Lu", 0.3335, 0.5881, 0.7674], ["Mg", 0.7096, 0.7929, 0.7738], ["Lu", 0.1679, 0.6534, 0.8642], ["Lu", 0.5054, 0.6776, 0.658], ["Lu", 0.7029, 0.0179, 0.9349], ["O", 0.7387, 0.7047, 0.8614], ["Lu", 0.499, 0.879, 0.7279], ["O", 0.3123, 0.4059, 0.7917], ["O", 0.8839, 0.438, 0.7448], ["O", 0.668, 0.8466, 0.9661], ["O", 0.5364, 0.3567, 0.9114], ["O", 0.0824, 0.7827, 0.8502], ["O", 0.9922, 0.9991, 0.9658], ["Mg", 0.9907, 0.349, 0.9442], ["O", 0.0366, 0.4365, 0.8474], ["Lu", 0.0281, 0.7215, 0.9326], ["O", 0.7291, 0.3571, 0.8598], ["O", 0.7786, 0.7149, 0.7446], ["Lu", 0.0067, 0.3331, 0.6573], ["Lu", 0.29, 0.3646, 0.7164], ["Lu", 0.8925, 0.7528, 0.8267], ["O", 0.8198, 0.6068, 0.9082], ["O", 0.2447, 0.8046, 0.9019], ["O", 0.5859, 0.3936, 0.7379], ["O", 0.4562, 0.605, 0.7308], ["O", 0.3406, 0.1828, 0.6296], ["O", 0.1591, 0.3345, 0.9617], ["Lu", 0.1504, 0.111, 0.656], ["Lu", 0.1476, 0.825, 0.7827], ["Lu", 0.634, 0.5901, 0.7105], ["O", 0.0529, 0.5129, 0.9063], ["O", 0.338, 0.6693, 0.6296], ["O", 0.2633, 0.1892, 0.7463], ["Lu", 0.9545, 0.8924, 0.7215], ["Mg", 0.495, 0.4617, 0.8119], ["Lu", 0.9678, 0.6566, 0.6577], ["O", 0.5825, 0.0356, 0.8391], ["O", 0.666, 0.8353, 0.6284], ["O", 0.8393, 0.2437, 0.6919], ["O", 0.0143, 0.8968, 0.6773], ["O", 0.8321, 0.1692, 0.6303], ["O", 0.83, 0.6822, 0.6278], ["Mg", 0.3833, 0.2803, 0.8808], ["Mg", 0.4669, 0.959, 0.8764], ["O", 0.5785, 0.1044, 0.7378], ["O", 0.5895, 0.081, 0.907], ["Lu", 0.0209, 0.4638, 0.8036], ["O", 0.1394, 0.6531, 0.6811], ["O", 0.9117, 0.1855, 0.912], ["O", 0.3734, 0.0974, 0.8677], ["O", 0.9857, 0.0015, 0.6266], ["Mg", 0.5208, 0.6921, 0.9434], ["Mg", 0.1813, 0.9355, 0.8793], ["O", 0.5107, 0.5192, 0.6274], ["Lu", 0.7526, 0.5225, 0.7701], ["O", 0.0066, 0.5207, 0.9633], ["O", 0.294, 0.7573, 0.7456], ["O", 0.5381, 0.1975, 0.6799], ["Mg", 0.8224, 0.7891, 0.8979], ["Mg", 0.3381, 0.3782, 0.9377], ["Lu", 0.1114, 0.1635, 0.7806], ["O", 0.155, 0.3108, 0.6292], ["O", 0.5206, 0.0132, 0.9643], ["O", 0.7075, 0.7762, 0.6848], ["Lu", 0.9353, 0.255, 0.7377], ["Mg", 0.2503, 0.6379, 0.9262], ["Mg", 0.3079, 0.8084, 0.6532], ["O", 0.8513, 0.6784, 0.9652], ["O", 0.987, 0.2726, 0.7836], ["O", 0.0267, 0.9367, 0.7985], ["Lu", 0.5153, 0.6576, 0.875], ["O", 0.118, 0.244, 0.6866], ["O", 0.1764, 0.8444, 0.9643], ["O", 0.674, 0.3168, 0.6277], ["O", 0.8387, 0.1811, 0.966], ["O", 0.9416, 0.6169, 0.7985], ["O", 0.1573, 0.824, 0.6298], ["O", 0.3655, 0.0017, 0.7935], ["O", 0.1521, 0.4427, 0.7356], ["Lu", 0.6825, 0.4984, 0.9427], ["O", 0.9444, 0.0589, 0.7454], ["O", 0.448, 0.4593, 0.6825], ["O", 0.3819, 0.5663, 0.9125], ["O", 0.0649, 0.7946, 0.7404], ["O", 0.7655, 0.5142, 0.6846], ["Lu", 0.7008, 0.3185, 0.7103], ["O", 0.5444, 0.8177, 0.776], ["Mg", 0.8347, 0.8471, 0.6505], ["Lu", 0.4535, 0.1835, 0.761], ["Lu", 0.0967, 0.6211, 0.7246], ["O", 0.9928, 0.4971, 0.6301], ["O", 0.6557, 0.8117, 0.9091], ["Lu", 0.5488, 0.207, 0.8357], ["Mg", 0.6833, 0.4957, 0.8759], ["O", 0.4836, 0.868, 0.681], ["O", 0.5092, 0.5168, 0.9637], ["O", 0.4019, 0.7562, 0.8559], ["O", 0.3386, 0.1929, 0.9636], ["O", 0.6549, 0.3163, 0.9648], ["O", 0.4881, 0.4452, 0.855], ["Lu", 0.0506, 0.1005, 0.9267], ["Lu", 0.6336, 0.0898, 0.6588], ["O", 0.6838, 0.6411, 0.8005], ["Lu", 0.8912, 0.3302, 0.8809], ["Lu", 0.4476, 0.8683, 0.8108], ["O", 0.2379, 0.2382, 0.9074], ["O", 0.4747, 0.9807, 0.6278]]}, "structure_after_r2scan": {"lattice_angstrom": [[9.228, 5.328, 0.0], [-9.228, 5.328, 0.0], [0.0, 0.0, 46.217]], "sites_fractional": [["Si", 0.9973, 0.4979, 0.5932], ["Si", 0.1626, 0.8294, 0.5943], ["Si", 0.9948, 0.9965, 0.5925], ["Si", 0.1638, 0.3279, 0.5947], ["Si", 0.3308, 0.6634, 0.5933], ["Si", 0.3333, 0.1662, 0.5939], ["Si", 0.5008, 0.5003, 0.5924], ["Si", 0.6638, 0.8318, 0.5931], ["Si", 0.4965, 0.9975, 0.5911], ["Si", 0.6691, 0.3295, 0.5923], ["Si", 0.8297, 0.6659, 0.5932], ["Si", 0.8325, 0.1657, 0.5939], ["C", 0.1647, 0.6647, 0.5799], ["C", 0.3287, 0.9979, 0.5799], ["C", 0.165, 0.1638, 0.5803], ["C", 0.3301, 0.496, 0.5804], ["C", 0.4972, 0.8301, 0.5791], ["C", 0.5002, 0.3317, 0.5799], ["C", 0.6656, 0.6667, 0.579], ["C", 0.8306, 0.9989, 0.5797], ["C", 0.6663, 0.163, 0.5788], ["C", 0.8326, 0.5002, 0.5795], ["C", 0.9982, 0.8314, 0.5799], ["C", 0.9995, 0.3317, 0.5803], ["Si", 0.1663, 0.6664, 0.5388], ["Si", 0.3318, 0.9995, 0.5387], ["Si", 0.1665, 0.1663, 0.5389], ["Si", 0.3322, 0.499, 0.539], ["Si", 0.4996, 0.8324, 0.5385], ["Si", 0.4998, 0.3328, 0.5387], ["Si", 0.6667, 0.6669, 0.5384], ["Si", 0.8324, 0.9999, 0.5387], ["Si", 0.667, 0.1659, 0.5383], ["Si", 0.8333, 0.5004, 0.5386], ["Si", 0.9999, 0.8328, 0.5388], ["Si", 0.0, 0.333, 0.539], ["C", 0.1667, 0.5, 0.525], ["C", 0.3333, 0.8333, 0.525], ["C", 0.1667, 1.0, 0.525], ["C", 0.3333, 0.3333, 0.525], ["C", 0.5, 0.6667, 0.525], ["C", 0.5, 0.1667, 0.525], ["C", 0.6667, 0.5, 0.525], ["C", 0.8333, 0.8333, 0.525], ["C", 0.6667, 1.0, 0.525], ["C", 0.8333, 0.3333, 0.525], ["C", 0.0, 0.6667, 0.525], ["C", 0.0, 0.1667, 0.525], ["Si", 0.1667, 0.5, 0.484], ["Si", 0.3333, 0.8333, 0.484], ["Si", 0.1667, 1.0, 0.484], ["Si", 0.3333, 0.3333, 0.484], ["Si", 0.5, 0.6667, 0.484], ["Si", 0.5, 0.1667, 0.484], ["Si", 0.6667, 0.5, 0.484], ["Si", 0.8333, 0.8333, 0.484], ["Si", 0.6667, 1.0, 0.484], ["Si", 0.8333, 0.3333, 0.484], ["Si", 0.0, 0.6667, 0.484], ["Si", 0.0, 0.1667, 0.484], ["C", 0.1667, 0.6667, 0.4703], ["C", 0.3333, 0.0, 0.4703], ["C", 0.1667, 0.1667, 0.4703], ["C", 0.3333, 0.5, 0.4703], ["C", 0.5, 0.8333, 0.4703], ["C", 0.5, 0.3333, 0.4703], ["C", 0.6667, 0.6667, 0.4703], ["C", 0.8333, 0.0, 0.4703], ["C", 0.6667, 0.1667, 0.4703], ["C", 0.8333, 0.5, 0.4703], ["C", 0.0, 0.8333, 0.4703], ["C", 0.0, 0.3333, 0.4703], ["Si", 0.1667, 0.6667, 0.4295], ["Si", 0.3333, 0.0, 0.4295], ["Si", 0.1667, 0.1667, 0.4295], ["Si", 0.3333, 0.5, 0.4295], ["Si", 0.5, 0.8333, 0.4295], ["Si", 0.5, 0.3333, 0.4295], ["Si", 0.6667, 0.6667, 0.4295], ["Si", 0.8333, 0.0, 0.4295], ["Si", 0.6667, 0.1667, 0.4295], ["Si", 0.8333, 0.5, 0.4295], ["Si", 0.0, 0.8333, 0.4295], ["Si", 0.0, 0.3333, 0.4295], ["C", 1.0, 0.5, 0.416], ["C", 0.1667, 0.8333, 0.416], ["C", 0.0, 0.0, 0.416], ["C", 0.1667, 0.3333, 0.416], ["C", 0.3333, 0.6667, 0.416], ["C", 0.3333, 0.1667, 0.416], ["C", 0.5, 0.5, 0.416], ["C", 0.6667, 0.8333, 0.416], ["C", 0.5, 1.0, 0.416], ["C", 0.6667, 0.3333, 0.416], ["C", 0.8333, 0.6667, 0.416], ["C", 0.8333, 0.1667, 0.416], ["Si", 1.0, 0.5, 0.375], ["Si", 0.1667, 0.8333, 0.375], ["Si", 0.0, 0.0, 0.375], ["Si", 0.1667, 0.3333, 0.375], ["Si", 0.3333, 0.6667, 0.375], ["Si", 0.3333, 0.1667, 0.375], ["Si", 0.5, 0.5, 0.375], ["Si", 0.6667, 0.8333, 0.375], ["Si", 0.5, 1.0, 0.375], ["Si", 0.6667, 0.3333, 0.375], ["Si", 0.8333, 0.6667, 0.375], ["Si", 0.8333, 0.1667, 0.375], ["C", 0.1667, 0.6667, 0.3614], ["C", 0.3333, 0.0, 0.3614], ["C", 0.1667, 0.1667, 0.3614], ["C", 0.3333, 0.5, 0.3614], ["C", 0.5, 0.8333, 0.3614], ["C", 0.5, 0.3333, 0.3614], ["C", 0.6667, 0.6667, 0.3614], ["C", 0.8333, 0.0, 0.3614], ["C", 0.6667, 0.1667, 0.3614], ["C", 0.8333, 0.5, 0.3614], ["C", 0.0, 0.8333, 0.3614], ["C", 0.0, 0.3333, 0.3614], ["H", 0.1667, 0.6667, 0.3382], ["H", 0.3333, 0.0, 0.3382], ["H", 0.1667, 0.1667, 0.3382], ["H", 0.3333, 0.5, 0.3382], ["H", 0.5, 0.8333, 0.3382], ["H", 0.5, 0.3333, 0.3382], ["H", 0.6667, 0.6667, 0.3382], ["H", 0.8333, 0.0, 0.3382], ["H", 0.6667, 0.1667, 0.3382], ["H", 0.8333, 0.5, 0.3382], ["H", 0.0, 0.8333, 0.3382], ["H", 0.0, 0.3333, 0.3382], ["Si", 0.0044, 0.5063, 0.9982], ["Si", 0.1707, 0.8396, 0.9991], ["Si", 0.9981, 0.9996, 0.0], ["Si", 0.1648, 0.3331, 0.9979], ["Si", 0.3347, 0.6696, 0.9987], ["Si", 0.3323, 0.1702, 0.999], ["Si", 0.5012, 0.5024, 0.0007], ["Si", 0.6678, 0.8355, 0.001], ["Si", 0.5035, 0.9997, 0.0004], ["Si", 0.6658, 0.3276, 0.0011], ["Si", 0.8393, 0.672, 0.0006], ["Si", 0.8337, 0.1681, 0.0007], ["C", 0.1689, 0.6704, 0.0126], ["C", 0.337, 0.0049, 0.0127], ["C", 0.1661, 0.1686, 0.0127], ["C", 0.3325, 0.5001, 0.0123], ["C", 0.4995, 0.8327, 0.014], ["C", 0.5011, 0.3351, 0.0133], ["C", 0.6691, 0.6681, 0.0135], ["C", 0.8335, 0.0018, 0.0141], ["C", 0.6677, 0.1658, 0.0147], ["C", 0.8343, 0.4998, 0.0125], ["C", 0.0033, 0.8363, 0.014], ["C", 0.002, 0.3376, 0.0123], ["Si", 0.167, 0.6672, 0.0538], ["Si", 0.3338, 0.0008, 0.054], ["Si", 0.1665, 0.1672, 0.054], ["Si", 0.3326, 0.4997, 0.0539], ["Si", 0.4994, 0.833, 0.0545], ["Si", 0.4999, 0.3334, 0.0544], ["Si", 0.6671, 0.6668, 0.0545], ["Si", 0.8332, 0.0003, 0.0546], ["Si", 0.6667, 0.1662, 0.055], ["Si", 0.8338, 0.4997, 0.0541], ["Si", 0.0007, 0.8339, 0.0545], ["Si", 0.0008, 0.3344, 0.0539], ["C", 0.1667, 0.5, 0.068], ["C", 0.3333, 0.8333, 0.068], ["C", 0.1667, 1.0, 0.068], ["C", 0.3333, 0.3333, 0.068], ["C", 0.5, 0.6667, 0.068], ["C", 0.5, 0.1667, 0.068], ["C", 0.6667, 0.5, 0.068], ["C", 0.8333, 0.8333, 0.068], ["C", 0.6667, 1.0, 0.068], ["C", 0.8333, 0.3333, 0.068], ["C", 0.0, 0.6667, 0.068], ["C", 0.0, 0.1667, 0.068], ["Si", 0.1667, 0.5, 0.109], ["Si", 0.3333, 0.8333, 0.109], ["Si", 0.1667, 1.0, 0.109], ["Si", 0.3333, 0.3333, 0.109], ["Si", 0.5, 0.6667, 0.109], ["Si", 0.5, 0.1667, 0.109], ["Si", 0.6667, 0.5, 0.109], ["Si", 0.8333, 0.8333, 0.109], ["Si", 0.6667, 1.0, 0.109], ["Si", 0.8333, 0.3333, 0.109], ["Si", 0.0, 0.6667, 0.109], ["Si", 0.0, 0.1667, 0.109], ["C", 0.1667, 0.6667, 0.1226], ["C", 0.3333, 0.0, 0.1226], ["C", 0.1667, 0.1667, 0.1226], ["C", 0.3333, 0.5, 0.1226], ["C", 0.5, 0.8333, 0.1226], ["C", 0.5, 0.3333, 0.1226], ["C", 0.6667, 0.6667, 0.1226], ["C", 0.8333, 0.0, 0.1226], ["C", 0.6667, 0.1667, 0.1226], ["C", 0.8333, 0.5, 0.1226], ["C", 0.0, 0.8333, 0.1226], ["C", 0.0, 0.3333, 0.1226], ["Si", 0.1667, 0.6667, 0.1634], ["Si", 0.3333, 0.0, 0.1634], ["Si", 0.1667, 0.1667, 0.1634], ["Si", 0.3333, 0.5, 0.1634], ["Si", 0.5, 0.8333, 0.1634], ["Si", 0.5, 0.3333, 0.1634], ["Si", 0.6667, 0.6667, 0.1634], ["Si", 0.8333, 0.0, 0.1634], ["Si", 0.6667, 0.1667, 0.1634], ["Si", 0.8333, 0.5, 0.1634], ["Si", 0.0, 0.8333, 0.1634], ["Si", 0.0, 0.3333, 0.1634], ["C", 1.0, 0.5, 0.1769], ["C", 0.1667, 0.8333, 0.1769], ["C", 0.0, 0.0, 0.1769], ["C", 0.1667, 0.3333, 0.1769], ["C", 0.3333, 0.6667, 0.1769], ["C", 0.3333, 0.1667, 0.1769], ["C", 0.5, 0.5, 0.1769], ["C", 0.6667, 0.8333, 0.1769], ["C", 0.5, 1.0, 0.1769], ["C", 0.6667, 0.3333, 0.1769], ["C", 0.8333, 0.6667, 0.1769], ["C", 0.8333, 0.1667, 0.1769], ["Si", 1.0, 0.5, 0.2179], ["Si", 0.1667, 0.8333, 0.2179], ["Si", 0.0, 0.0, 0.2179], ["Si", 0.1667, 0.3333, 0.2179], ["Si", 0.3333, 0.6667, 0.2179], ["Si", 0.3333, 0.1667, 0.2179], ["Si", 0.5, 0.5, 0.2179], ["Si", 0.6667, 0.8333, 0.2179], ["Si", 0.5, 1.0, 0.2179], ["Si", 0.6667, 0.3333, 0.2179], ["Si", 0.8333, 0.6667, 0.2179], ["Si", 0.8333, 0.1667, 0.2179], ["C", 0.1667, 0.6667, 0.2316], ["C", 0.3333, 0.0, 0.2316], ["C", 0.1667, 0.1667, 0.2316], ["C", 0.3333, 0.5, 0.2316], ["C", 0.5, 0.8333, 0.2316], ["C", 0.5, 0.3333, 0.2316], ["C", 0.6667, 0.6667, 0.2316], ["C", 0.8333, 0.0, 0.2316], ["C", 0.6667, 0.1667, 0.2316], ["C", 0.8333, 0.5, 0.2316], ["C", 0.0, 0.8333, 0.2316], ["C", 0.0, 0.3333, 0.2316], ["H", 0.1667, 0.6667, 0.2547], ["H", 0.3333, 0.0, 0.2547], ["H", 0.1667, 0.1667, 0.2547], ["H", 0.3333, 0.5, 0.2547], ["H", 0.5, 0.8333, 0.2547], ["H", 0.5, 0.3333, 0.2547], ["H", 0.6667, 0.6667, 0.2547], ["H", 0.8333, 0.0, 0.2547], ["H", 0.6667, 0.1667, 0.2547], ["H", 0.8333, 0.5, 0.2547], ["H", 0.0, 0.8333, 0.2547], ["H", 0.0, 0.3333, 0.2547], ["O", 0.3426, 0.6697, 0.9632], ["O", 0.2365, 0.6494, 0.7989], ["Lu", 0.4777, 0.1377, 0.9375], ["Lu", 0.5398, 0.3497, 0.6537], ["O", 0.0213, 0.8882, 0.9038], ["O", 0.5747, 0.3028, 0.7963], ["Lu", 0.3626, 0.5763, 0.7679], ["Mg", 0.7555, 0.7992, 0.7721], ["Lu", 0.1617, 0.618, 0.8638], ["Lu", 0.4958, 0.6613, 0.6568], ["Lu", 0.6982, 0.001, 0.9356], ["O", 0.7297, 0.6733, 0.8614], ["Lu", 0.5345, 0.8693, 0.7233], ["O", 0.3083, 0.3708, 0.792], ["O", 0.8959, 0.4121, 0.7455], ["O", 0.6617, 0.8323, 0.9658], ["O", 0.5352, 0.3413, 0.9113], ["O", 0.0923, 0.7588, 0.8453], ["O", 0.987, 0.9941, 0.9654], ["Mg", 0.9822, 0.3304, 0.9427], ["O", 0.0335, 0.4066, 0.8437], ["Lu", 0.026, 0.7102, 0.9337], ["O", 0.7256, 0.329, 0.8603], ["O", 0.8143, 0.6991, 0.743], ["Lu", 0.0103, 0.3446, 0.6588], ["Lu", 0.3136, 0.344, 0.7199], ["Lu", 0.8755, 0.7101, 0.827], ["O", 0.819, 0.5884, 0.9085], ["O", 0.2168, 0.7602, 0.9018], ["O", 0.5849, 0.3605, 0.7377], ["O", 0.4829, 0.5518, 0.7372], ["O", 0.3361, 0.1764, 0.6303], ["O", 0.1577, 0.3319, 0.9613], ["Lu", 0.1474, 0.1147, 0.6563], ["Lu", 0.1483, 0.8017, 0.7915], ["Lu", 0.6546, 0.5864, 0.7095], ["O", 0.0421, 0.4622, 0.904], ["O", 0.3352, 0.6679, 0.6291], ["O", 0.2449, 0.1319, 0.7468], ["Lu", 0.0152, 0.8912, 0.7266], ["Mg", 0.4972, 0.4325, 0.8111], ["Lu", 0.9695, 0.6453, 0.6581], ["O", 0.5917, 0.0139, 0.84], ["O", 0.6628, 0.828, 0.6289], ["O", 0.8354, 0.2102, 0.6917], ["O", 0.0119, 0.8756, 0.6805], ["O", 0.8361, 0.172, 0.6299], ["O", 0.8307, 0.6749, 0.6289], ["Mg", 0.3802, 0.2529, 0.8809], ["Mg", 0.469, 0.9345, 0.8764], ["O", 0.5803, 0.0795, 0.7371], ["O", 0.5769, 0.0557, 0.9079], ["Lu", 0.0302, 0.4364, 0.7991], ["O", 0.0763, 0.5517, 0.684], ["O", 0.9002, 0.1487, 0.9105], ["O", 0.367, 0.0672, 0.8671], ["O", 0.9829, 0.9926, 0.6282], ["Mg", 0.5108, 0.6773, 0.9433], ["Mg", 0.1744, 0.9015, 0.8777], ["O", 0.5092, 0.5083, 0.6277], ["Lu", 0.7549, 0.4955, 0.7692], ["O", 0.0131, 0.5152, 0.9616], ["O", 0.3362, 0.7204, 0.7372], ["O", 0.5442, 0.1849, 0.6798], ["Mg", 0.8147, 0.7666, 0.8975], ["Mg", 0.3327, 0.3591, 0.9383], ["Lu", 0.1075, 0.137, 0.7827], ["O", 0.1527, 0.3085, 0.6308], ["O", 0.5204, 0.0049, 0.965], ["O", 0.6822, 0.7682, 0.6863], ["Lu", 0.957, 0.2248, 0.7328], ["Mg", 0.2274, 0.5949, 0.9282], ["Mg", 0.3338, 0.8323, 0.648], ["O", 0.8488, 0.6712, 0.965], ["O", 0.9799, 0.2346, 0.7821], ["O", 0.0036, 0.9033, 0.8003], ["Lu", 0.5052, 0.6257, 0.8754], ["O", 0.1148, 0.2292, 0.6926], ["O", 0.1738, 0.8466, 0.964], ["O", 0.6765, 0.3175, 0.6271], ["O", 0.8325, 0.1725, 0.9653], ["O", 0.9362, 0.5789, 0.7995], ["O", 0.1589, 0.818, 0.6304], ["O", 0.3736, 0.9797, 0.7962], ["O", 0.171, 0.4197, 0.7398], ["Lu", 0.6777, 0.4889, 0.9434], ["O", 0.9324, 0.0156, 0.7476], ["O", 0.4496, 0.4495, 0.6835], ["O", 0.3719, 0.5435, 0.9125], ["O", 0.1092, 0.7785, 0.7466], ["O", 0.7584, 0.4937, 0.6832], ["Lu", 0.7091, 0.3006, 0.7102], ["O", 0.5708, 0.8029, 0.7766], ["Mg", 0.8288, 0.8363, 0.6526], ["Lu", 0.455, 0.1504, 0.7606], ["Lu", 0.1128, 0.5914, 0.7276], ["O", 0.9931, 0.4956, 0.6289], ["O", 0.6456, 0.7863, 0.9083], ["Lu", 0.5456, 0.1786, 0.8355], ["Mg", 0.6782, 0.4646, 0.8777], ["O", 0.4805, 0.8616, 0.6783], ["O", 0.5044, 0.5068, 0.9638], ["O", 0.398, 0.7299, 0.8554], ["O", 0.3368, 0.1862, 0.9633], ["O", 0.654, 0.3086, 0.9649], ["O", 0.4849, 0.4145, 0.8543], ["Lu", 0.0477, 0.078, 0.9252], ["Lu", 0.6432, 0.0814, 0.6581], ["O", 0.6874, 0.6163, 0.7983], ["Lu", 0.888, 0.2903, 0.8774], ["Lu", 0.465, 0.8491, 0.8104], ["O", 0.236, 0.2214, 0.9069], ["O", 0.4862, 0.9918, 0.6262]]}, "definitions": "The barrier for holes is the channel's valence edge less the insulator's, and that for electrons is the insulator's conduction edge less the channel's. By our own rule, the glass's valence edge passes over one filled level for every 20 anions, which in oxides usually puts it 0.2 to 0.7 eV under the highest, and with nitrogen can put it further. Its conduction edge passes over up to as many empty levels that are spread over fewer than ten atoms.", "run_times": ["r²SCAN and HSE06 on the channel's crystal (8 atoms): 8 s on 16 vCPUs (Intel Xeon).", "melt, quench and vibrations of the glass with PET-MAD, 6 runs (108 atoms): 1,909 to 2,036 s each on 4 vCPUs (AMD EPYC).", "r²SCAN relaxation of the glass in the DFT code, 6 runs (108 atoms): 130 to 658 s each on 16 vCPUs (AMD EPYC, Intel Xeon).", "levels of the glass in the DFT code, once with HSE06 and twice with dielectric-dependent PBE0, 6 runs (108 atoms): 650 to 868 s each on 16 vCPUs (AMD EPYC, Intel Xeon).", "melt and quench of the insulator on the channel with PET-MAD, 10 runs (281 atoms): 825 to 1,439 s each on 16 vCPUs (AMD EPYC, Intel Xeon).", "r²SCAN relaxation of the stack in the DFT code, 10 runs (377 atoms): 277 to 1,169 s each on 16 vCPUs (Intel Xeon)."]}